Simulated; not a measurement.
{"formula": "AgHgVO4", "space_group": "C2", "property": "surface energy and band edges", "of": {"face": "(1 0 -1)", "termination": "O, with O at 1.09 Å beneath it as cut"}, "method": {"name": "r²SCAN on a slab, with HSE06 for the band edges that are marked so", "program": "dft", "known_error": "In our tests on ten faces, ionisation energies were on average 0.4 eV off in HSE06 and 0.8 in r²SCAN, and up to 1.1 and 1.7 too low (MgO), and seven faces' affinities 0.3 and 0.4 eV off on average, and up to 0.9 and 1.2; the surface energy is untested."}, "notes": ["The cut isn't flat, but goes round some atoms.", "The slab is bare and stoichiometric. A learned potential (PET-OMat) chose its cut and starting positions, from which r²SCAN relaxed it, with its middle held. A reconstruction may have been missed.", "The values leave out spin–orbit coupling.", "The remaining notes are on the crystal's structure and ground state.", "A real form can lie above another if it is made at high pressure or temperature. DFT can also misrank two forms, as r²SCAN puts rutile above anatase, and hcp Co above bcc.", "r²SCAN puts Cu's and Ag's filled d levels too high, so such a compound's gap is typically 0.8 to 1.5 eV too narrow, and can close."], "caution": "The crystal's structure or ground state is in some doubt; see the notes after the results.", "structure": {"cell": {"a": 10.321, "b": 5.438, "c": 7.158, "beta": 98.43}, "sites": [["Ag", "4c", 0.1331, 0, 0.2173], ["Hg", "2a", 0, 0.5253, 0], ["Hg", "2b", 0, 0.4858, 0.5], ["V", "4c", 0.187, 0.9894, 0.7283], ["O", "4c", 0.1355, 0.1364, 0.5239], ["O", "4c", 0.117, 0.1157, 0.9029], ["O", "4c", 0.1379, 0.5419, 0.2328], ["O", "4c", 0.1434, 0.6827, 0.7146]], "relaxed_in": "r²SCAN", "starting_structure": "a measured one from the Crystallography Open Database", "slab": {"atoms": 84, "thickness_A": 18.8, "surface_cell": {"a": 5.44, "b": 11.67, "gamma": 90.0}}}, "values": {"surface_energy_J_per_m2": 0.36, "ionisation_energy_eV": 6.71, "electron_affinity_eV": 5.04, "ionisation_energy_hse06_eV": 7.44, "electron_affinity_hse06_eV": 4.65, "gap_at_face_eV": 1.67, "tensile_surface_stress_averaged_over_directions_N_per_m": -0.1, "outer_atoms_move_out_from_slab_middle_A": {"O": -0.24}}, "ground_state": {"method": "r²SCAN", "program": "dft", "energy_above_hull_meV_per_atom": 28, "magnetic_order": "none"}, "notes_on_the_results": {"notes": ["The cut breaks 6.3 Ag–O (2.31 to 2.32 Å) and 3.2 Hg–O (2.56 Å) bonds per nm², besides 6.3 Hg–O (2.67 to 2.83 Å) and 3.2 Ag–O (2.67 Å) contacts, for the two new faces together.", "The remaining notes are on the crystal's structure and ground state.", "The crystal lies 28 meV per atom above another structure of this formula, one from our own calculations in space group P-1."]}, "run_times": {"this_property": ["The learned potential PET-OMat, first guess at the structure, which DFT may not use (14 atoms): 7 s on 4 vCPUs (AMD EPYC).", "The learned potential PET-OMat, screening and relaxations of candidate slabs, 4 runs (at most 128 atoms): from 3.1 min (1 face) to 20 min (15 faces) on 16 vCPUs (AMD EPYC), summing to 32 min.", "r²SCAN single point, 15 runs: from 14 s (14 atoms, 156 k-points) to 3.7 min (84 atoms, 48 k-points, cell with vacuum) on 16 vCPUs, summing to 14 min.", "r²SCAN single point, 4 runs: from 18 s (14 atoms, 64 k-points) to 41 s (28 atoms, 32 k-points) on 4 vCPUs (AMD EPYC), summing to 1.7 min.", "r²SCAN relaxation in a fixed cell, 6 runs (cell with vacuum): from 33 s (56 atoms, 6 k-points, 8 steps) to 2.3 min (84 atoms, 12 k-points, 9 steps) on 16 vCPUs, summing to 7.8 min.", "r²SCAN single point with band energies, 3 runs (84 atoms, cell with vacuum): from 1.7 min (12 k-points, bands at 17 k-points) to 1.8 min (8 k-points, bands at 18 k-points) on 16 vCPUs (AMD EPYC), summing to 5.2 min.", "r²SCAN single point with band energies, 2 runs (14 atoms, bands at 1 k-point): 12 s (36 k-points) and 15 s (50 k-points) on 4 vCPUs (AMD EPYC).", "HSE06 single point with band energies (14 atoms, 50 k-points, bands at 3 k-points): 27 s on 16 vCPUs (AMD EPYC).", "HSE06 single point, 2 runs (56 atoms, 6 k-points, cell with vacuum): 2.7 to 3.2 min each on 16 vCPUs (AMD EPYC).", "Together these used 18 vCPU-hours.", "These runs were for 5 cuts of its faces together."]}}